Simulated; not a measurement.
{"formula": "Ba4Mg", "space_group": "Cmme", "property": "electric field gradients and quadrupole couplings", "method": {"name": "r²SCAN", "program": "dft", "known_error": "In our tests on 74 crystals, 83 quadrupole couplings of various elements lay typically 10% from the measured ones, and within 25% four times in five, though small ones can be far off."}, "notes": ["The gradients are for atoms at rest. Vzz is the tensor's principal value of largest size. A coupling is the size of eQVzz/h, for the isotope's tabulated quadrupole moment Q (Stone, IAEA, INDC(NDS)-0833, 2021). A site's number counts its element's sites in the structure's order."], "caution": "Some of these results are doubtful; see the notes after them.", "values": {"sites": {"Ba1": {"Vzz_1e21_V_per_m2": 2.21, "asymmetry": 0.08, "isotope": "137Ba", "quadrupole_coupling_size_MHz": 12.6, "highest_NQR_line_MHz": 6.31}, "Ba2": {"Vzz_1e21_V_per_m2": -4.71, "asymmetry": 0.6, "isotope": "137Ba", "quadrupole_coupling_size_MHz": 26.9, "highest_NQR_line_MHz": 14.2}, "Mg": {"Vzz_1e21_V_per_m2": 0.4, "asymmetry": 0.08, "Vzz_axis": "along b", "isotope": "25Mg", "quadrupole_coupling_size_MHz": 1.93, "highest_NQR_line_MHz": 0.579}}}, "structure": {"cell": {"a": 6.192, "b": 15.451, "c": 11.871}, "sites": [["Ba", "8m", 0, 0.1143, 0.1391], ["Ba", "8m", 0, 0.1185, 0.617], ["Mg", "4g", 0, 0.25, 0.8881]], "relaxed_in": "r²SCAN", "starting_structure": "a calculated one from the Alexandria database"}, "ground_state": {"method": "r²SCAN", "program": "dft", "energy_above_hull_meV_per_atom": 80, "magnetic_order": "none", "kind_of_order_is_decided_in_this_method": false}, "notes_on_the_results": {"notes": ["At Ba1 and Ba2, a coarser mesh of k-points may change the gradient by up to a quarter, or by 0.04 × 10²¹ V/m² where it is small.", "The remaining notes are on the crystal's structure and ground state.", "Another structure of this formula, one from Alexandria in space group I4/mmm, lies 50 meV per atom below the crystal.", "A rougher run with a net moment of 1 μB held in the primitive cell lay 6.1 meV per atom lower, so a state with moments probably lies lower."]}, "run_times": {"this_property": ["r²SCAN single point with electric field gradients, 2 runs (10 atoms): 21 s (800 k-points) and 23 s (432 k-points) on 16 vCPUs."]}}